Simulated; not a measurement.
{"formula": "Al2Te2Se", "space_group": "Imm2", "property": "Raman spectrum", "method": {"name": "harmonic modes at Γ, from force constants by displacements in r²SCAN+rVV10, and Born charges and Raman tensors by perturbation theory in r²SCAN, with Placzek's formula for a powder's areas at 532 nm and 300 K, off resonance", "program": "The DFT code, with our own scripts for the modes, their symmetries and their areas", "known_error": "In our tests on 40 insulators, half of 110 measured Raman lines were met within 1.4%, and nine in ten within 7%; the line of largest area was the one that is measured strongest in 8 of 10 crystals (whose spectra we took from memory), and no efficiency was set against a measured one."}, "notes": ["Strongest means of largest area. Widths aren't calculated, and a narrow line may stand taller.", "Only a few kinds of bond are examined in naming a mode's motion, so it may also stretch others.", "The values leave out spin–orbit coupling.", "The remaining notes are on the crystal's structure and ground state.", "The gap in r²SCAN+rVV10 is typically 20 to 30% too narrow, by our tests."], "caution": "Some of these results are doubtful; see the notes after them.", "structure": {"cell": {"a": 4.132, "b": 12.202, "c": 5.91}, "sites": [["Al", "4d", 0, 0.1529, 0], ["Te", "4d", 0, 0.3427, 0.2169], ["Se", "2a", 0, 0, 0.2362]], "relaxed_in": "r²SCAN+rVV10", "starting_structure": "a calculated one, made by putting other elements into a structure from the Materials Project or the Crystallography Open Database and relaxing it with the learned potential PET-OMat"}, "values": {"lines_allowed_by_symmetry": 12, "strongest_line_cm-1": 106, "strongest_line_percent_of_area": 45, "strongest_line_efficiency_1e-9_per_cm_per_sr": 2400, "total_efficiency_1e-9_per_cm_per_sr": 5400, "lines": [{"frequency_cm-1": 56, "symmetry": "B1", "area_percent_of_strongest": 20, "kinetic_energy_and_motion": "Se 80%, Te 18%"}, {"frequency_cm-1": 76, "symmetry": "A2", "area_percent_of_strongest": 5, "kinetic_energy_and_motion": "Te 82%, Al 18%"}, {"frequency_cm-1": 92, "symmetry": "B2", "area_percent_of_strongest": 15, "kinetic_energy_and_motion": "Te 73%, Se 17%"}, {"frequency_cm-1": 106, "symmetry": "A1", "area_percent_of_strongest": 100, "kinetic_energy_and_motion": "Te 95%"}, {"frequency_cm-1": 131, "symmetry": "A1", "area_percent_of_strongest": 77, "kinetic_energy_and_motion": "Se 66%, Te 23%"}, {"frequency_cm-1": 171, "symmetry": "B2", "area_percent_of_strongest": 2, "kinetic_energy_and_motion": "Te 52%, Se 42%"}, {"frequency_cm-1": 256, "symmetry": "A2", "area_percent_of_strongest": "<1", "kinetic_energy_and_motion": "Al 82%, Te 18%; turns Al₂Se groups"}, {"frequency_cm-1": 267, "symmetry": "B1", "area_percent_of_strongest": 1, "kinetic_energy_and_motion": "Al 83%, Te 17%; stretches Al–Te"}, {"frequency_cm-1": 291, "symmetry": "A1", "area_percent_of_strongest": 2, "kinetic_energy_and_motion": "Al 84%, Te 16%; bends Al₂Se groups"}, {"frequency_cm-1": 314, "symmetry": "B2", "area_percent_of_strongest": "<1", "kinetic_energy_and_motion": "Al 91%; turns Al₂Se groups"}, {"frequency_cm-1": 379, "symmetry": "B2", "area_percent_of_strongest": "<1", "kinetic_energy_and_motion": "Al 80%, Se 19%; stretches Al–Se antisymmetrically"}, {"frequency_cm-1": 399, "symmetry": "A1", "area_percent_of_strongest": 2, "kinetic_energy_and_motion": "Al 86%; stretches Al–Se symmetrically"}], "optical_modes_by_where_symmetry_allows_them": {"Raman": "2A2", "Raman and infrared": "4A1 + 2B1 + 4B2"}, "mean_electronic_permittivity": 6.44}, "ground_state": {"method": "r²SCAN+rVV10", "program": "dft", "energy_above_hull_meV_per_atom": 22, "magnetic_order": "none"}, "notes_on_the_results": {"notes": ["The line at 131 cm⁻¹ is 77% as strong as the strongest, so the calculation's error could make them change places.", "In the vibration at 106 cm⁻¹, with the largest move of an atom taken as 0.1 Å, the first-order changes of length include +0.02 Å for Al–Se (2.33 Å long) and +0.03 to +0.04 Å for Al–Te (2.65 to 2.66 Å long).", "With a least direct gap of only 2.23 eV in r²SCAN+rVV10, the Raman strengths are rough, and in our test a gap of 1.2 eV gave ZnO the wrong strongest line. They grow fast as a gap narrows, so any error in the gap shows in them, and a laser of 2.33 eV that is near the real gap, or above it, gives other strengths, by resonance.", "Polar modes are given at their transverse frequencies, with only the Raman area that is scattered within about 15 cm⁻¹ of those. Their longitudinal and oblique waves scatter at other frequencies, up to 413 cm⁻¹, and are left out of the lines, the total and the shares.", "A separate calculation of its harmonic spectrum, by frozen waves, found no imaginary mode at its own wavevectors."]}, "run_times": {"this_property": ["r²SCAN+rVV10 finite-difference Γ-point phonons with their ground state (5 atoms, 120 k-points): 47 s on 4 vCPUs (AMD EPYC 9R45).", "r²SCAN DFPT permittivity and Born charges with their ground state (5 atoms, 120 k-points, 360-point k-mesh for the density and further k-points of its own for the field's response): 64 s on 4 vCPUs (Intel Xeon 6975P-C).", "r²SCAN DFPT Raman tensors and χ⁽²⁾ with their ground state (5 atoms, 72 k-points, 576-point k-mesh for the density and further k-points of its own for the field's response): 2.2 min on 16 vCPUs (Intel Xeon).", "Together these used 42 vCPU-minutes."]}}